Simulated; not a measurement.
{"formula": "Rb3EuSi2O7", "space_group": "P6_3/mmc", "property": "refractive index and optical absorption", "method": {"name": "r²SCAN by independent particles, moved to HSE06's gap, without excitons, local fields, phonons or spin–orbit coupling", "program": "dft", "known_error": "We have no test on magnets, and in our tests on 54 other crystals with direct gaps over 1.2 eV, it missed the refractive index measured below the gap by 3% on average."}, "notes": ["Spin–orbit coupling, which is left out, splits a partly filled f shell, and may change the gap and this spectrum markedly.", "The onsets share the error of HSE06's gap. We have no test on trivalent europium, whose empty 4f level may set the gap, and in our tests on three chalcogenides of divalent europium, whose gaps start from 4f levels, HSE06 was 1 to 1.5 eV narrower than the measured gap.", "The remaining notes are on the crystal's structure and ground state.", "r²SCAN puts Eu's filled 4f levels too high, which narrows the gap of a compound of divalent Eu or closes it, and its volume can be 5% too small. It also binds trivalent Eu too weakly, by about 0.6 eV for each Eu atom beyond its usual error, in our test against measurement.", "Beside the open 4f shell of trivalent Ce, Eu or Yb, the gap in r²SCAN usually opens at the 4f levels, and was 4 to 8 times too narrow in our tests on five oxides.", "r²SCAN can choose the wrong magnetic order, or give one to a crystal that really has none."], "caution": "Some of these results are doubtful; see the notes after them.", "structure": {"cell": {"a": 5.932, "c": 14.217}, "sites": [["Rb", "2b", 0, 0, 0.25], ["Rb", "4f", "1/3", "2/3", 0.5958], ["Eu", "2a", 0, 0, 0], ["Si", "4f", "1/3", "2/3", 0.1328], ["O", "2c", "1/3", "2/3", 0.25], ["O", "12k", 0.1831, 0.3662, 0.0967]], "relaxed_in": "r²SCAN", "starting_structure": "a guess, made by putting other elements into another crystal's structure, and relaxing or resizing it with learned potentials"}, "values": {"refractive_index_at_long_wavelengths": 1.63, "electronic_permittivity": 2.64, "refractive_index_at_589_nm": 1.65, "birefringence_at_long_wavelengths": 0.005, "birefringence_at_589_nm": 0.004, "abbe_number": 31, "onset_of_direct_absorption_at_1_per_μm_eV": 3.26, "onset_above_band_gap_eV": 0.01, "onset_of_direct_absorption_at_10_per_μm_eV": 8.39, "direct_absorption_at_589_nm_per_μm": 0, "efficiency_of_an_ideal_solar_cell_0.5_μm_thick_by_direct_absorption_percent": 2.3}, "ground_state": {"method": "r²SCAN", "program": "dft", "energy_above_hull_meV_per_atom": 0, "magnetic_order": "ferromagnetic", "kind_of_order_is_decided_in_this_method": false}, "notes_on_the_results": {"notes": ["Every transition is moved up by 2.56 eV, which makes the least direct gap 3.25 eV, as in HSE06. That is also its band gap.", "The transition across r²SCAN's least direct gap, at M, is forbidden or nearly so: its Kane energy 2|p|²/m is under 0.01 eV. No transition at that point up to 3.0 eV higher has a mean Kane energy of 1 eV.", "Some polarisation reaches 1 per μm at 3.25 eV, and at 3.40 eV all of them do, a spread of 0.14 eV. By axis, it is first reached at 3.25 eV across c and 3.40 eV along c. In between, the strongest absorption falls back to 1.8 per μm, at 3.34 eV.", "Up to 10 eV, the mean ε₂, smoothed by 0.1 eV, has peaks of 0.50 at 3.6 eV and 1.7 at 9.1 eV.", "The shift exceeds the gap that it corrects, so the strength of the absorption near the edge is uncertain. Where that absorption is strong, the index is uncertain too, even at long wavelengths. In a magnet one shift for all transitions is crude, and those within an ion's own shell, which colour many such crystals, are missing. r²SCAN misplaces the f levels of Eu, so the transitions from or to them are unreliable.", "The remaining notes are on the crystal's structure and ground state.", "Its Eu has a moment of about 6 μB, which marks it as trivalent, or nearly so. The real trivalent ion has no moment in its ground state, since its orbital moment, which is left out here, cancels its spin. r²SCAN also puts its one empty majority-spin 4f level at or just above the Fermi level, which closes any real gap or makes it far too narrow.", "The magnetic order is undecided, since the lowest states are too close to rank with confidence.", "The gap depends on the order: in r²SCAN and on the same k-points, another state, with opposed spins and no net moment, has a gap that is 0.07 eV wider."]}, "run_times": {"this_property": ["HSE06 single point with band energies (26 atoms, 32 k-points, bands at 3 k-points, spin-polarised): 77 s on 16 vCPUs (Intel Xeon).", "r²SCAN single point with independent-particle optics (26 atoms, 147 k-points, 212 bands, k·p interpolation between the k-points, spin-polarised): 98 s on 16 vCPUs (AMD EPYC).", "r²SCAN single point with independent-particle optics (26 atoms, 147 k-points, 1 k-point for the optics, 59 empty bands, spin-polarised): 37 s on 16 vCPUs (AMD EPYC).", "Together these used 57 vCPU-minutes."]}}